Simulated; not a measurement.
{"series": "Pt adatoms on metals' fcc (100) faces", "what_changes": "the substrate's metal", "about": "These values are gathered from the members' own records, and the series may have further members that aren't given here. A pair of members is compared in the methods that have both. The methods disagree on it if two put it in opposite orders, each by more than any stated margin, and it's otherwise too close to tell if one is within that margin. Signs are counted likewise. A percentage is null where the mean size is within the margin. Agreement between methods doesn't show that they're right.", "quantities": [{"quantity": "adsorption energy, in eV", "methods_and_checks": ["Plane-wave PAW in the DFT code. Sites and paths were searched on a learned potential that was corrected to each member's first method, and were converged in every semilocal one, while any hybrid's values are single points. An adsorption energy is from the clean slab and the free atom, and is negative where the atom binds. Against 26 measured adsorption energies of metal atoms, nearly all on metals, r²SCAN+rVV10's median error is 26% (0.53 eV; always guessing the measured median gives 15%), and it binds too strongly in 21. That misses our mark of 10%."], "members": [{"member": "Al(100)", "note": "Its own record lists a doubt.", "r²SCAN+rVV10": -7.855, "PBEsol": -8.254, "RPBE": -6.836}, {"member": "fcc Co(100)", "RPBE": -4.894, "r²SCAN+rVV10": -5.678}, {"member": "Ni(100)", "RPBE": -4.711, "r²SCAN+rVV10": -5.878}, {"member": "Cu(100)", "r²SCAN+rVV10": -5.408, "PBEsol": -5.588, "RPBE": -4.388}, {"member": "Rh(100)", "note": "Its own record lists a doubt.", "r²SCAN+rVV10": -5.734, "PBEsol": -5.965, "RPBE": -4.664}, {"member": "Pd(100)", "note": "Its own record lists a doubt.", "PBEsol": -5.353, "r²SCAN+rVV10": -5.103, "RPBE": -4.025}, {"member": "Ag(100)", "r²SCAN+rVV10": -4.664, "PBEsol": -4.878, "RPBE": -3.691}, {"member": "Ir(100)", "r²SCAN+rVV10": -6.193, "PBEsol": -6.412, "RPBE": -5.091}, {"member": "Pt(100)", "r²SCAN+rVV10": -5.716, "PBEsol": -5.949, "RPBE": -4.606}, {"member": "Au(100)", "r²SCAN+rVV10": -4.899, "PBEsol": -5.169, "RPBE": -3.859}], "agreement": {"margin": 0.02, "all methods": {"on_each_member's_sign": {"agree": 10, "disagree": 0}, "on_each_pair's_order": {"agree": 41, "disagree": 3, "too_close_to_tell": 1}}, "RPBE against r²SCAN+rVV10": {"on_each_member's_sign": {"agree": 10, "disagree": 0}, "on_each_pair's_order": {"agree": 41, "disagree": 3, "too_close_to_tell": 1}, "mean_difference": 1.04, "mean_absolute_difference_as_percent_of_the_mean_size": 18.1, "mean_absolute_difference_in_changes_between_members_as_percent_of_their_mean_size": 11.8}, "PBEsol against r²SCAN+rVV10": {"on_each_member's_sign": {"agree": 8, "disagree": 0}, "on_each_pair's_order": {"agree": 27, "disagree": 0, "too_close_to_tell": 1}, "mean_difference": -0.249, "mean_absolute_difference_as_percent_of_the_mean_size": 4.4, "mean_absolute_difference_in_changes_between_members_as_percent_of_their_mean_size": 6.2}}}, {"quantity": "barrier for hopping, in the easiest direction, in eV", "methods_and_checks": ["Plane-wave PAW in the DFT code. Sites and paths were searched on a learned potential that was corrected to each member's first method, and were converged in every semilocal one, while any hybrid's values are single points. A barrier for hopping is the highest saddle on the lowest route that was found from the adatom's lowest site to a copy of it, less that site's energy. On flat faces, mostly of metals, r²SCAN+rVV10's barriers have a median error of 26% against 87 measurements, which misses our mark of 20%."], "members": [{"member": "fcc Co(100)", "RPBE": 0.724, "r²SCAN+rVV10": 0.809}, {"member": "Ni(100)", "RPBE": 0.915, "r²SCAN+rVV10": 1.071}, {"member": "Cu(100)", "r²SCAN+rVV10": 1.019, "PBEsol": 1.022, "RPBE": 0.913}, {"member": "Rh(100)", "note": "Its own record lists a doubt.", "r²SCAN+rVV10": 1.019, "PBEsol": 1.044, "RPBE": 0.87}, {"member": "Pd(100)", "note": "Its own record lists a doubt.", "PBEsol": 1.096, "r²SCAN+rVV10": 1.13, "RPBE": 0.919}, {"member": "Ag(100)", "r²SCAN+rVV10": 1.121, "PBEsol": 1.145, "RPBE": 0.966}, {"member": "Ir(100)", "r²SCAN+rVV10": 1.048, "PBEsol": 1.072, "RPBE": 0.895}, {"member": "Pt(100)", "r²SCAN+rVV10": 1.111, "PBEsol": 1.169, "RPBE": 0.954}, {"member": "Au(100)", "r²SCAN+rVV10": 1.267, "PBEsol": 1.299, "RPBE": 1.087}], "agreement": {"margin": 0.02, "r²SCAN+rVV10 against RPBE": {"on_each_member's_sign": {"agree": 9, "disagree": 0}, "on_each_pair's_order": {"agree": 27, "disagree": 0, "too_close_to_tell": 9}, "mean_difference": 0.15, "mean_absolute_difference_as_percent_of_the_mean_size": 16.4, "mean_absolute_difference_in_changes_between_members_as_percent_of_their_mean_size": 40.0}, "PBEsol against RPBE": {"on_each_member's_sign": {"agree": 7, "disagree": 0}, "on_each_pair's_order": {"agree": 17, "disagree": 1, "too_close_to_tell": 3}, "mean_difference": 0.178, "mean_absolute_difference_as_percent_of_the_mean_size": 18.8, "mean_absolute_difference_in_changes_between_members_as_percent_of_their_mean_size": 47.5}}}, {"quantity": "barrier for exchange with a surface atom, in eV", "methods_and_checks": ["Plane-wave PAW in the DFT code. Sites and paths were searched on a learned potential that was corrected to each member's first method, and were converged in every semilocal one, while any hybrid's values are single points. In an exchange the adatom takes a surface atom's place, and that atom becomes the adatom. On flat faces, mostly of metals, r²SCAN+rVV10's barriers have a median error of 26% against 87 measurements, which misses our mark of 20%."], "members": [{"member": "fcc Co(100)", "RPBE": 1.085, "r²SCAN+rVV10": 1.388}, {"member": "Ni(100)", "RPBE": 1.064, "r²SCAN+rVV10": 1.168}, {"member": "Cu(100)", "r²SCAN+rVV10": 0.805, "PBEsol": 0.798, "RPBE": 0.709}, {"member": "Rh(100)", "note": "Its own record lists a doubt.", "r²SCAN+rVV10": 1.112, "PBEsol": 1.276, "RPBE": 1.06}, {"member": "Pd(100)", "note": "Its own record lists a doubt.", "PBEsol": 0.677, "r²SCAN+rVV10": 0.787, "RPBE": 0.621}, {"member": "Ag(100)", "r²SCAN+rVV10": 0.456, "PBEsol": 0.513, "RPBE": 0.357}, {"member": "Ir(100)", "r²SCAN+rVV10": 1.049, "PBEsol": 1.169, "RPBE": 1.006}, {"member": "Pt(100)", "r²SCAN+rVV10": 0.408, "PBEsol": 0.46, "RPBE": 0.367}, {"member": "Au(100)", "r²SCAN+rVV10": 0.201, "PBEsol": 0.25, "RPBE": 0.135}], "agreement": {"margin": 0.02, "r²SCAN+rVV10 against RPBE": {"on_each_member's_sign": {"agree": 9, "disagree": 0}, "on_each_pair's_order": {"agree": 33, "disagree": 0, "too_close_to_tell": 3}, "mean_difference": 0.108, "mean_absolute_difference_as_percent_of_the_mean_size": 15.1, "mean_absolute_difference_in_changes_between_members_as_percent_of_their_mean_size": 20.2}, "PBEsol against RPBE": {"on_each_member's_sign": {"agree": 7, "disagree": 0}, "on_each_pair's_order": {"agree": 20, "disagree": 0, "too_close_to_tell": 1}, "mean_difference": 0.127, "mean_absolute_difference_as_percent_of_the_mean_size": 20.9, "mean_absolute_difference_in_changes_between_members_as_percent_of_their_mean_size": 15.7}}}]}